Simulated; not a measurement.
{"formula": "NaDy(SO4)2·H2O", "space_group": "P3_121", "property": "electronic permittivity and Born charges", "method": {"name": "HSE06 perturbation theory, with the ions held, on the structure from r²SCAN", "program": "our DFT code", "known_error": "In our tests of HSE06 on 19 crystals without moments, the electronic permittivity was typically 2% from the measured one, and at worst 35% too low, but no tested crystal was molecular or hydrogen-bonded or had 4f in the core."}, "notes": ["The indices and the reflectance, at normal incidence, hold well below the gap and above the vibrations, and the polarisability is by Clausius and Mossotti's relation. A single permittivity is a mean over directions, and the single index and the reflectance follow from the mean electronic permittivity. The principal indices are listed lowest first, and the birefringence is their spread.", "Tensors have x along a and y in the plane of a and b, and a Born tensor is that of the atom at its site's listed position, with a row for each direction of the field. An element's sites are numbered in the structure's order.", "The remaining notes are on the crystal's structure and ground state.", "Dy is calculated as trivalent, with its 4f electrons held in the core, so their moment and levels are left out. Its PAW file is pslibrary's, regenerated with an added f projector that was set by agreement with VASP.", "The gap in r²SCAN is usually too narrow, but the 4f levels that are left out, above all Pr's and Tb's, can really lie inside a wide gap, and make the real one narrower still."], "caution": "Some of these results are doubtful; see the notes after them.", "structure": {"cell": {"a": 6.827, "c": 12.661}, "sites": [["Na", "3a", 0.4739, 0, "1/3"], ["Dy", "3b", 0.4374, 0, "5/6"], ["H", "6c", 0.0406, 0.9503, 0.5442], ["S", "6c", 0.0142, 0.4572, 0.4069], ["O", "3b", 0.089, 0, "5/6"], ["O", "6c", 0.1254, 0.3839, -0.0043], ["O", "6c", 0.1331, 0.6496, 0.3332], ["O", "6c", 0.1284, 0.6214, 0.8508], ["O", "6c", 0.1736, 0.4148, 0.4677]], "relaxed_in": "r²SCAN", "starting_structure": "a calculated one from the Materials Project"}, "values": {"electronic_permittivity": 2.49, "refractive_index": 1.58, "principal_refractive_indices": [1.562, 1.562, 1.611], "birefringence": 0.05, "reflectance_below_the_gap": 0.05, "electronic_polarisability_Å3_per_formula_unit": 13.5, "electronic_permittivity_tensor": [[2.44, 0, 0], [0, 2.44, 0], [0, 0, 2.6]], "born_charges_e": [{"site": "Na", "mean": 1.18, "tensor": [[1.01, 0, 0], [0, 1.31, 0.01], [0, -0.04, 1.22]]}, {"site": "Dy", "mean": 3.91, "tensor": [[3.45, 0, 0], [0, 4.03, 0.01], [0, -0.17, 4.25]]}, {"site": "H", "mean": 0.49, "tensor": [[0.68, 0.04, 0.12], [0.09, 0.36, 0.04], [0.12, 0, 0.43]]}, {"site": "S", "mean": 3.56, "tensor": [[3.99, -0.12, -0.08], [0.06, 2.76, 0.18], [0.11, 0.07, 3.93]]}, {"site": "O1", "mean": -0.96, "tensor": [[-1.19, 0, 0], [0, -0.92, -0.06], [0, -0.04, -0.76]]}, {"site": "O2", "mean": -1.48, "tensor": [[-1.53, 0.13, -0.38], [0.11, -1.01, 0.06], [-0.37, 0.04, -1.91]]}, {"site": "O3", "mean": -1.43, "tensor": [[-1.03, -0.15, 0.07], [-0.15, -1.4, 0.32], [0.04, 0.32, -1.84]]}, {"site": "O4", "mean": -1.59, "tensor": [[-1.03, -0.56, 0.27], [-0.51, -2.15, 0.75], [0.25, 0.73, -1.58]]}, {"site": "O5", "mean": -1.62, "tensor": [[-2.49, -0.01, -0.71], [-0.09, -0.99, -0.01], [-0.78, 0.02, -1.39]]}]}, "ground_state": {"method": "r²SCAN", "program": "our DFT code", "energy_above_hull_meV_per_atom": 0, "magnetic_order_without_4f_moments": "none"}, "notes_on_the_results": {"notes": ["The structure's stability wasn't tested in HSE06. In r²SCAN a vibration at Γ is imaginary, at 138i cm⁻¹."]}, "run_times": {"this_property": ["Our DFT code, HSE06 single point (45 atoms, 9 k-points): 99 s on 16 vCPUs (Intel Xeon).", "Our DFT code, HSE06 DFPT permittivity and Born charges with their ground state (45 atoms, 9 k-points): 8.9 min on 32 vCPUs (Intel Xeon).", "Together these used 5.2 vCPU-hours."]}}